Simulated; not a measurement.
{"formula": "YMnAl5", "space_group": "P4/mmm", "property": "magnetic ordering temperature, exchange couplings and magnons", "method": {"name": "r²SCAN linear response, with a classical Monte Carlo", "program": "The DFT code and UppASD 6.0.2"}, "notes": ["The spins are turned slightly, with all the electrons free to relax, and the energy is mapped on E = −Σ J e·e over pairs of unit vectors, so a positive J favours parallel spins.", "The Curie–Weiss temperature is much rougher than an ordering temperature, and can have the wrong sign where couplings compete.", "A coupling's neighbours are the number of such pairs that an atom of its first site has, on average.", "The remaining notes are on the crystal's structure and ground state.", "r²SCAN can give a metal moments that are too large, or that the real one lacks, and can choose the wrong order."], "caution": "Some of these results are doubtful; see the notes after them.", "structure": {"cell": {"a": 4.298, "c": 6.886}, "sites": [["Y", "1a", 0, 0, 0], ["Mn", "1b", 0, 0, 0.5], ["Al", "1c", 0.5, 0.5, 0], ["Al", "4i", 0, 0.5, 0.307]], "relaxed_in": "r²SCAN", "starting_structure": "a calculated one from the Alexandria database"}, "values": {"neel_temperature_K": 414, "mean_field_temperature_K": 546, "curie_weiss_temperature_K": -111, "model_keeps_the_order": true, "magnon_bandwidth_meV": 213, "fastest_magnon_speed_km_per_s": 48, "mean_spins_with_what_they_induce_μB": {"Mn": 2.43}, "chief_couplings": [{"pair": "Mn–Mn", "distance_Å": 4.3, "neighbours": 4, "spins": "opposed", "J_meV": -18.7}, {"pair": "Mn–Mn", "distance_Å": 6.08, "neighbours": 4, "spins": "parallel", "J_meV": 10.9}, {"pair": "Mn–Mn", "distance_Å": 6.89, "neighbours": 2, "spins": "parallel", "J_meV": 18.7}, {"pair": "Mn–Mn", "distance_Å": 8.12, "neighbours": 8, "spins": "opposed", "J_meV": 0.9}, {"pair": "Mn–Mn", "distance_Å": 8.6, "neighbours": 4, "spins": "parallel", "J_meV": -4.1}, {"pair": "Mn–Mn", "distance_Å": 9.18, "neighbours": 8, "spins": "parallel", "J_meV": -1.1}, {"pair": "Mn–Mn", "distance_Å": 12.89, "neighbours": 4, "spins": "opposed", "J_meV": 2.6}]}, "ground_state": {"method": "r²SCAN", "program": "dft", "energy_above_hull_meV_per_atom": 70, "magnetic_order": "antiferromagnetic"}, "notes_on_the_results": {"notes": ["With all its spins parallel, the crystal lies 35 meV per spin above this order in r²SCAN, which is far less than in the model. So its spins don't follow the model, and none of these values can be relied on.", "In this calculation it is a metal. The moment on Y (0.17 μB) counts as induced, and not as a spin. Induced moments are by Hirshfeld's partitioning.", "All of one atom's couplings add up to: Mn +141 meV. In such a sum each counts as positive where it favours this order. The model fades them out between 12 and 24 Å, and each sum is of the faded ones, though the chief couplings are given whole. In the model, parallel spins lie 85 meV per spin above this order, with the structure held.", "In the model this order is stable against every small turn, so no spiral, canting or other order lies lower.", "The magnons are from linear spin-wave theory without anisotropy. The higher magnons would be broadened by the electrons' spin flips.", "The response is on a k-mesh of 384 points, with a smearing of 0.1 eV.", "A metal's distant couplings converge slowly. In our test on 142 metals of up to 16 atoms, by the force theorem, a k-mesh 1.5 times as fine, with the couplings faded out by 36 Å, changed the mean-field temperature by a median 1%. It changed those stiffnesses and magnon speeds that we would give as values by a median 3%, and one in ten by over 14%, and it reversed the order's stability against small turns in 9 of the metals."]}, "run_times": {"this_property": ["r²SCAN single point (14 atoms, 64 k-points, spin-polarised, light settings): 5 s on 4 vCPUs (AMD EPYC).", "r²SCAN single point with exchange couplings (14 atoms, 384 k-points, spin-polarised): 5.9 min on 8 vCPUs (Intel Xeon).", "UppASD, classical Heisenberg Monte Carlo temperature scan with the model's ground state and spin waves (2 spins and 462 couplings per cell, supercells of some thousands of spins): 3.3 min on 2 vCPUs (Intel Xeon).", "Together these used 54 vCPU-minutes."]}}